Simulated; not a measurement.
{"formula": "ZnWO4", "space_group": "C2/c", "property": "surface energy and band edges", "of": {"face": "(0 1 0)", "termination": "2 O, with Zn at 0.73 Å beneath it as cut"}, "method": {"name": "r²SCAN+rVV10 on a slab, with HSE06 for the band edges that are marked so", "program": "dft", "known_error": "In our tests on ten faces, ionisation energies were on average 0.4 eV off in HSE06 and 0.8 in r²SCAN, and up to 1.1 and 1.7 too low (MgO), and seven faces' affinities 0.3 and 0.4 eV off on average, and up to 0.9 and 1.2; the surface energy is untested."}, "notes": ["Layers, chains or molecules can stay where the learned potential left them, with forces under the limit, so the outer atoms' moves are unsure.", "The cut breaks no bond between nearest neighbours.", "The slab is bare and stoichiometric. A learned potential (PET-OMat) chose its cut and starting positions, from which r²SCAN+rVV10 relaxed it, with its middle held. A reconstruction may have been missed.", "The values leave out spin–orbit coupling.", "The remaining notes are on the crystal's structure and ground state.", "In a wide-gap oxide of Ti, V, Nb, Ta, Mo or W, the gap in r²SCAN+rVV10 is typically 0 to 15% below the measured edge of absorption, by our tests."], "caution": "The crystal's structure or ground state is in some doubt; see the notes after the results.", "values": {"surface_energy_J_per_m2": 0.23, "cleavage_energy_meV_per_A2": 28.1, "ionisation_energy_eV": 7.9, "electron_affinity_eV": 4.37, "ionisation_energy_hse06_eV": 8.73, "electron_affinity_hse06_eV": 4.03, "gap_at_face_eV": 3.52, "tensile_surface_stress_averaged_over_directions_N_per_m": 0.4, "outer_atoms_move_out_from_slab_middle_A": {"O": 0.0}}, "structure": {"cell": {"a": 6.424, "b": 12.383, "c": 4.757, "beta": 131.7}, "sites": [["Zn", "4e", 0, 0.119, 0.25], ["W", "4e", 0, 0.5914, 0.25], ["O", "8f", 0.2251, 0.4551, 0.2557], ["O", "8f", 0.2282, 0.3222, 0.7672]], "relaxed_in": "r²SCAN+rVV10", "starting_structure": "a calculated one from the Alexandria database", "slab": {"atoms": 36, "thickness_A": 18.6, "surface_cell": {"a": 4.76, "b": 4.82, "gamma": 95.8}}}, "ground_state": {"method": "r²SCAN+rVV10", "program": "dft", "energy_above_hull_meV_per_atom": 67, "magnetic_order": "none"}, "notes_on_the_results": {"notes": ["The remaining notes are on the crystal's structure and ground state.", "The crystal lies 67 meV per atom above another structure of this formula, a measured one (COD 1520641) in space group P2/c."]}, "run_times": {"this_property": ["The learned potential PET-OMat, first guess at the structure, which DFT may not use (12 atoms): 13 s on 4 vCPUs (AMD EPYC).", "The learned potential PET-OMat, screening and relaxations of candidate slabs (at most 128 atoms, 13 faces): 5.9 min on 16 vCPUs (Intel Xeon).", "r²SCAN+rVV10 relaxation in a fixed cell, 2 runs (16 k-points, cell with vacuum): 11 s (24 atoms, 6 steps) and 15 s (36 atoms, 4 steps) on 16 vCPUs (AMD EPYC).", "r²SCAN+rVV10 single point, 2 runs (25 k-points, cell with vacuum): 11 s (24 atoms) and 17 s (36 atoms) on 16 vCPUs (AMD EPYC).", "r²SCAN+rVV10 single point, 2 runs: 12 s (12 atoms, 100 k-points) and 14 s (24 atoms, 9 k-points, cell with vacuum) on 4 vCPUs (AMD EPYC).", "r²SCAN+rVV10 single point with band energies (36 atoms, 25 k-points, bands at 38 k-points, cell with vacuum): 24 s on 16 vCPUs (AMD EPYC).", "r²SCAN+rVV10 single point with band energies, 2 runs (12 atoms, bands at 1 k-point): 7 s (45 k-points) and 8 s (63 k-points) on 4 vCPUs (AMD EPYC).", "HSE06 single point with band energies (12 atoms, 45 k-points, bands at 2 k-points): 14 s on 16 vCPUs (Intel Xeon).", "HSE06 single point (24 atoms, 9 k-points, cell with vacuum): 22 s on 16 vCPUs (AMD EPYC).", "Together these used 2.1 vCPU-hours."]}}